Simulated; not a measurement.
{"formula": "Ca3CoScO6", "space_group": "R-3c", "property": "electronic permittivity and Born charges", "method": {"name": "HSE06 perturbation theory, with the ions held, on the structure from r²SCAN+U (U = 2.3 eV on Co)", "program": "dft", "known_error": "In our tests of HSE06 on 19 crystals without moments, the electronic permittivity was typically 2% from the measured one, and at worst 35% too low."}, "notes": ["The indices and the reflectance, at normal incidence, hold well below the gap and above the vibrations, and the polarisability is by Clausius and Mossotti's relation. A single permittivity is a mean over directions, and the single index and the reflectance follow from the mean electronic permittivity. The principal indices are listed lowest first, and the birefringence is their spread.", "Tensors have x along a and y in the plane of a and b, and a Born tensor is that of the atom at its site's listed position, with a row for each direction of the field.", "The structure's stability wasn't tested in HSE06.", "The remaining notes are on the crystal's structure and ground state.", "In a compound of low-spin Fe, Co or Ni without moments, the gap in r²SCAN+U can be too wide as well as too narrow."], "values": {"electronic_permittivity": 4.05, "refractive_index": 2.01, "principal_refractive_indices": [1.954, 1.954, 2.123], "birefringence": 0.17, "reflectance_below_the_gap": 0.113, "electronic_polarisability_Å3_per_formula_unit": 15.3, "electronic_permittivity_tensor": [[3.82, 0, 0], [0, 3.82, 0], [0, 0, 4.51]], "born_charges_e": [{"site": "Ca", "mean": 2.54, "tensor": [[2.58, 0, 0], [0, 2.75, 0.32], [0, 0.19, 2.28]]}, {"site": "Co", "mean": 1.78, "tensor": [[1.55, -0.02, 0], [0.02, 1.55, 0], [0, 0, 2.23]]}, {"site": "Sc", "mean": 3.39, "tensor": [[2.33, 0, 0], [0, 2.33, 0], [0, 0, 5.51]]}, {"site": "O", "mean": -2.13, "tensor": [[-1.69, 0.39, -0.09], [0.31, -2.27, 0.19], [-0.16, 0.26, -2.43]]}]}, "structure": {"cell": {"a": 9.146, "c": 10.512}, "sites": [["Ca", "18e", 0.3683, 0, 0.25], ["Co", "6b", 0, 0, 0], ["Sc", "6a", 0, 0, 0.25], ["O", "36f", 0.0233, 0.178, 0.3881]], "relaxed_in": "r²SCAN+U (U = 2.3 eV on Co)", "starting_structure": "a calculated one from the Materials Project"}, "ground_state": {"method": "r²SCAN+U", "program": "dft", "energy_above_hull_meV_per_atom": 0, "magnetic_order": "none"}, "run_times": {"this_property": ["HSE06 single point (22 atoms, 3×3×3 k-mesh): 20 s on 16 vCPUs (AMD EPYC).", "HSE06 DFPT permittivity and Born charges with their ground state (22 atoms, 3×3×3 k-mesh): 4.1 min on 16 vCPUs (Intel Xeon).", "Together these used 71 vCPU-minutes."]}}